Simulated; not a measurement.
{"material": "amorphous Ge₃₆As₁₃Te₅₁", "family": "selector and phase-change alloys", "design": {"base": "Te", "second": "Ge", "second_percent": 36, "third": "As", "third_percent": 13, "fourth": null, "fourth_percent": 0}, "nominal_atomic_percent": {"As": 13.0, "Ge": 36.0, "Te": 51.0}, "method": "One cell of this glass, which learned potentials quenched from the melt and DFT then relaxed. One cell's values scatter about the glass's. The melts were cooled under a load, which was chosen to bring six trial glasses near their measured densities. So fast a quench leaves more disorder than a real glass has, and the composition may really crystallise or unmix. VASP then calculated the cells in r²SCAN+rVV10 at one k-point, without spin. A cell counts as relaxed if no force is over 0.15 eV/Å. A learned potential proposes how the ions follow a strain or a field, and directions in which it slides are pinned. That can leave one cell's modulus a fifth too high. The moduli are Voigt's averages, an upper bound. Neighbours are counted within 0.4 Å of the sum of their covalent radii but not across four-membered rings, and their means are over the atoms. The mean bond length averages each kind of bond's median. The formation energy is from the elements' crystals and molecules, whose runs had their own cutoff and k-meshes, with no correction. The electrons' responses are plain r²SCAN's. The spectrum is of independent electrons on a finer mesh, with the empty bands raised by HSE06's shift. Tauc's line is fitted where α is 100,000 to 400,000 per cm. The index is at 1550 nm, from that spectrum alone. The index leaves out the defects' absorption, below the Tauc gap or under 0.25 eV in r²SCAN. A nearly gapless cell's index can be a fifth from the others'.", "check_against_measurements": {"summary": "Against measurements on chalcogenide films and glasses, this method's mean error, and its root-mean-square error in a change, were: density 3% low and 4% (32 cases, and 1 with no value); Young's modulus 14% low and 20% (32 cases); index 7% high and 11% (18 cases); dielectric constant κ 4% high and 24% (8 cases, and 2 with no value); Tauc gap 22% low and 29% (27 cases). Over amorphous materials of all sorts, they were 1% high and 2% for 50 bond lengths, and 1% high and 13% for 53 coordination numbers. Between like materials the Tauc gap did no better than predicting no change. There were too few cases to judge dielectric constant κ. No formation energy or thermal conductivity was compared.", "properties": {"density": {"bar": "met", "least_change_taken_as_resolved": "10%"}, "Young's modulus": {"bar": "missed, with an error in a change of 20%, against a bar of 13% and 44% for predicting no change", "least_change_taken_as_resolved": "22%"}, "refractive index": {"bar": "missed, with an error in a change of 11%, against a bar of 3.5% and 22% for predicting no change", "least_change_taken_as_resolved": "13%"}, "mean bond length": {"bar": "missed, with an error in a change of 2.7% among films, against a bar of 2% and 22% for predicting no change", "least_change_taken_as_resolved": "4%"}, "mean coordination number": {"bar": "missed, with an error in a change of 13% (15% among films), against a bar of 10% and 69% for predicting no change", "least_change_taken_as_resolved": "17%"}}, "failed": {"Tauc gap, between like materials": "an error in a change of 29%, against a bar of 9% and 24% for predicting no change"}}, "atoms_in_the_cell": {"As": 14, "Ge": 37, "Te": 53}, "density_g_per_cm3": 5.329, "youngs_modulus_gpa": 22.079, "mean_coordination": 2.865, "mean_bond_length_angstrom": 2.659, "formation_energy_ev_per_atom": 0.063, "bulk_modulus_gpa": 17.77, "shear_modulus_gpa": 8.538, "failures": [], "structure_from_the_learned_potential": {"cubic_cell_side_angstrom": 14.741, "positions_angstrom": {"As": [[6.795, 8.794, 12.46], [0.871, 9.839, 3.054], [14.044, 7.944, 0.026], [6.711, 10.543, 10.783], [8.594, 9.447, 9.651], [2.112, 13.969, 3.983], [1.644, 14.115, 1.531], [9.951, 6.531, 4.766], [2.051, 1.798, 0.863], [14.005, 14.599, 1.86], [5.336, 1.314, 13.591], [5.484, 6.815, 9.533], [7.86, 7.082, 10.204], [4.377, 8.509, 13.115]], "Ge": [[11.793, 5.861, 10.429], [9.986, 4.06, 1.378], [5.044, 9.227, 9.577], [5.133, 14.664, 10.748], [7.806, 9.774, 7.312], [7.971, 5.126, 4.11], [13.337, 0.005, 9.217], [14.729, 8.252, 10.296], [7.434, 4.444, 1.762], [6.25, 1.555, 4.777], [3.746, 1.059, 7.444], [11.422, 9.327, 11.8], [8.518, 12.487, 13.442], [13.364, 2.98, 2.079], [9.903, 0.164, 10.97], [0.624, 12.043, 4.425], [13.696, 8.076, 2.857], [4.862, 6.385, 11.895], [1.333, 8.787, 5.832], [2.929, 0.916, 13.422], [4.811, 0.416, 1.186], [10.87, 14.674, 0.429], [6.0, 4.401, 6.993], [12.998, 1.678, 5.812], [9.023, 11.146, 5.605], [0.092, 5.416, 4.852], [9.521, 8.075, 2.928], [8.296, 7.543, 6.304], [14.614, 3.546, 8.967], [5.005, 3.726, 13.922], [7.568, 1.241, 8.391], [13.127, 5.716, 13.96], [7.399, 13.0, 2.837], [11.161, 2.385, 8.85], [2.409, 8.03, 2.27], [3.9, 11.274, 1.672], [1.724, 13.823, 10.708]], "Te": [[6.059, 6.618, 5.217], [10.372, 3.576, 13.517], [9.061, 1.051, 13.637], [1.864, 1.689, 11.138], [9.649, 12.547, 1.267], [0.23, 2.396, 4.061], [0.733, 11.288, 6.867], [1.87, 7.451, 8.207], [2.99, 9.631, 11.146], [11.102, 1.602, 2.477], [5.807, 14.345, 6.425], [11.565, 9.582, 2.384], [4.831, 8.864, 1.902], [8.941, 5.847, 8.149], [6.946, 5.07, 12.791], [5.563, 12.682, 0.246], [10.851, 6.769, 12.866], [12.483, 4.141, 7.313], [5.209, 10.048, 7.104], [4.197, 12.385, 4.017], [2.571, 6.292, 4.144], [1.625, 4.879, 7.144], [0.307, 0.904, 7.444], [13.075, 13.646, 14.282], [3.567, 13.208, 8.959], [7.586, 13.728, 9.929], [3.03, 4.584, 12.384], [14.553, 2.738, 14.533], [10.807, 12.351, 12.004], [12.756, 1.899, 10.931], [13.595, 7.761, 5.658], [8.215, 3.036, 5.815], [11.511, 10.569, 5.977], [12.155, 8.335, 9.294], [4.22, 3.093, 5.234], [12.322, 5.431, 2.072], [7.786, 9.974, 3.608], [14.473, 5.669, 11.147], [1.657, 6.906, 0.013], [13.948, 9.7, 12.768], [4.649, 4.543, 1.607], [11.126, 11.574, 8.555], [8.221, 9.953, 14.263], [7.195, 1.033, 2.368], [8.998, 13.656, 5.071], [1.397, 11.052, 0.779], [5.287, 2.348, 9.343], [8.382, 6.825, 0.917], [8.99, 2.966, 10.127], [2.743, 13.063, 12.966], [13.043, 13.05, 3.783], [11.001, 14.45, 8.052], [14.223, 12.588, 10.292]]}}, "structure_relaxed_by_dft": {"cubic_cell_side_angstrom": 14.845, "positions_angstrom": {"As": [[6.773, 8.834, 12.57], [0.872, 9.969, 3.105], [13.923, 7.849, 0.122], [6.768, 10.582, 10.858], [8.598, 9.422, 9.683], [2.281, 14.106, 3.979], [1.699, 14.243, 1.545], [9.988, 6.572, 4.799], [2.085, 1.838, 0.886], [14.125, 14.649, 1.931], [5.389, 1.373, 13.735], [5.496, 6.847, 9.563], [7.849, 7.082, 10.278], [4.327, 8.569, 13.145]], "Ge": [[11.641, 6.184, 10.409], [10.217, 4.32, 1.377], [5.087, 9.284, 9.625], [5.057, 0.118, 10.878], [7.828, 9.851, 7.348], [8.032, 5.112, 4.105], [13.311, 14.711, 9.189], [0.115, 8.198, 10.495], [7.476, 4.393, 1.702], [6.349, 1.527, 4.896], [3.746, 1.109, 7.495], [11.907, 9.661, 11.805], [8.533, 12.467, 13.452], [13.545, 3.019, 2.186], [9.806, 0.461, 11.214], [0.805, 12.169, 4.534], [13.756, 8.207, 2.997], [4.876, 6.418, 11.93], [1.582, 8.792, 5.919], [2.963, 0.925, 13.548], [4.851, 0.507, 1.261], [10.958, 0.017, 0.397], [5.953, 4.419, 6.988], [13.151, 1.742, 5.829], [9.016, 11.171, 5.58], [0.077, 5.358, 5.016], [9.563, 8.149, 2.974], [8.343, 7.606, 6.332], [14.64, 3.397, 8.889], [4.984, 3.773, 14.058], [7.565, 1.17, 8.424], [12.812, 6.043, 13.596], [7.436, 13.065, 2.762], [11.193, 2.319, 8.632], [2.315, 8.024, 2.352], [3.96, 11.272, 1.673], [1.719, 13.914, 10.799]], "Te": [[6.131, 6.662, 5.217], [11.189, 3.827, 13.7], [9.244, 1.396, 13.768], [1.851, 1.652, 11.251], [9.671, 12.701, 1.135], [0.358, 2.35, 4.118], [0.903, 11.366, 6.956], [1.919, 7.3, 8.304], [3.041, 9.76, 11.177], [11.288, 1.64, 2.498], [5.744, 14.398, 6.482], [11.582, 9.734, 2.508], [4.767, 8.777, 1.8], [9.117, 5.994, 8.259], [6.939, 5.064, 12.861], [5.544, 12.855, 0.265], [10.694, 7.507, 12.731], [12.6, 4.237, 7.223], [5.205, 10.085, 7.15], [4.257, 12.342, 4.03], [2.556, 6.311, 4.24], [1.79, 4.722, 7.214], [0.3, 0.889, 7.534], [13.178, 13.663, 14.505], [3.628, 13.38, 9.065], [7.539, 13.947, 10.202], [3.021, 4.653, 12.515], [14.62, 2.687, 14.692], [10.804, 12.061, 11.928], [12.757, 1.882, 10.798], [13.879, 7.875, 5.762], [8.28, 3.083, 5.944], [11.476, 10.444, 5.934], [12.412, 8.61, 9.353], [4.313, 3.098, 5.186], [12.497, 5.388, 2.566], [7.725, 9.951, 3.633], [14.322, 5.652, 11.368], [1.425, 6.748, 0.216], [14.279, 9.683, 13.013], [4.722, 4.6, 1.661], [11.026, 11.607, 8.446], [8.117, 10.02, 14.455], [7.263, 1.013, 2.466], [8.993, 13.684, 5.03], [1.428, 11.109, 0.834], [5.342, 2.459, 9.344], [8.543, 6.813, 0.939], [9.06, 2.894, 10.151], [2.877, 13.153, 13.025], [13.275, 12.993, 3.809], [11.074, 14.384, 7.789], [14.328, 12.654, 10.423]]}}, "run_times": ["melt and quench on a learned NEP in LAMMPS, and an anneal on PET-MAD-S 1.6, 6 runs (96 to 104 atoms): 912 to 1,028 s each on 4 vCPUs (AMD EPYC).", "r²SCAN+rVV10 relaxation in VASP, 6 runs (96 to 104 atoms): 619 to 1,237 s each on 16 vCPUs (AMD EPYC, Intel Xeon).", "r²SCAN response to a field in VASP, 3 runs (96 to 104 atoms): 2,269 to 2,852 s each on 16 vCPUs (AMD EPYC).", "r²SCAN+rVV10 force constants in VASP, 3 runs (96 to 104 atoms): 563 to 886 s each on 16 vCPUs (AMD EPYC, Intel Xeon).", "r²SCAN+rVV10 elastic constants in VASP, 6 runs (96 to 104 atoms): 794 to 1,702 s each on 16 vCPUs (AMD EPYC, Intel Xeon).", "HSE06 levels in VASP, 4 runs (96 to 104 atoms): 142 to 658 s each on 16 vCPUs (AMD EPYC).", "r²SCAN optical spectrum in VASP, 4 runs (96 to 104 atoms): 584 to 922 s each on 16 vCPUs (AMD EPYC, Intel Xeon).", "r²SCAN response to a field in VASP, with no result: 10,704 s on 16 vCPUs (AMD EPYC)."]}